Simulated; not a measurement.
{"formula": "Al2CS", "space_group": "I-42d", "property": "refractive index and optical absorption", "method": {"name": "r²SCAN by independent particles, moved to HSE06's gap, without excitons, local fields, phonons or spin–orbit coupling", "program": "dft", "known_error": "In our tests on 54 crystals with direct gaps over 1.2 eV, it missed the refractive index measured below the gap by 3% on average, while Abbe numbers were about a quarter too high, and absorption near the edge was often only half the measured."}, "notes": ["The onsets share the error of HSE06's gap. In our tests on 150 semiconductors to which it gave 1 to 4 eV, HSE06 missed the measured gap by 0.3 eV on average, and was up to about 1 eV too narrow in ionic ones.", "The remaining notes are on the crystal's structure and ground state.", "The gap in r²SCAN is typically 20 to 30% too narrow, by our tests."], "values": {"refractive_index_at_long_wavelengths": 2.42, "electronic_permittivity": 5.85, "refractive_index_at_589_nm": 2.52, "refractive_index_at_589_nm_by_polarisation": {"across c": 2.54, "along c": 2.47}, "birefringence_at_long_wavelengths": 0.057, "birefringence_at_589_nm": 0.066, "abbe_number": null, "onset_of_direct_absorption_at_1_per_μm_eV": 3.7, "onset_above_band_gap_eV": 1.18, "onset_of_direct_absorption_at_10_per_μm_eV": 4.67, "direct_absorption_at_589_nm_per_μm": 0, "efficiency_of_an_ideal_solar_cell_0.5_μm_thick_by_direct_absorption_percent": 0.4}, "structure": {"cell": {"a": 5.015, "c": 9.681}, "sites": [["Al", "8d", 0.1762, 0.25, 0.125], ["C", "4a", 0, 0, 0], ["S", "4b", 0, 0, 0.5]], "relaxed_in": "r²SCAN", "starting_structure": "a calculated one from the Open Quantum Materials Database"}, "ground_state": {"method": "r²SCAN", "program": "dft", "energy_above_hull_meV_per_atom": 0, "magnetic_order": "none"}, "notes_on_the_results": {"notes": ["Every transition is moved up by 0.45 eV, which makes the least direct gap 2.52 eV, as in HSE06. That is also its band gap.", "The transition across r²SCAN's least direct gap, at Γ, is forbidden or nearly so: its Kane energy 2|p|²/m is under 0.01 eV. The first transition at that point whose mean Kane energy is 1 eV or more lies 1.96 eV higher.", "Direct absorption that is under 1 per μm, but can still matter in a thick piece, begins at the least direct gap of 2.52 eV.", "Some polarisation reaches 1 per μm at 3.68 eV, and at 3.83 eV all of them do, a spread of 0.16 eV. By axis, it is first reached at 3.68 eV across c and 3.83 eV along c.", "Up to 10 eV, the mean ε₂, smoothed, has a peak of 14 at 6.2 eV.", "The mean index rises by 0.0752 from 656 to 486 nm, for an Abbe number of 20.2, which doesn't count, since the crystal absorbs at or near those wavelengths.", "Sunlight (AM1.5G) offers 6.0 mA/cm² above the band gap of 2.52 eV, of which a film 500 nm thick on a mirror, with no reflection at its front, absorbs 0.2. With only the radiative loss of a perfect absorber with that gap, a film's efficiency would be 0.4%."]}, "run_times": {"this_property": ["HSE06 single point with band energies (8 atoms, 75 k-points, bands at 2 k-points): 13 s on 16 vCPUs (AMD EPYC).", "r²SCAN single point with independent-particle optics, 2 runs (8 atoms, 128 k-points): 5 s (1 k-point for the optics, 13 empty bands) and 18 s (26 empty bands) on 4 vCPUs (AMD EPYC).", "Together these used 5.0 vCPU-minutes."]}}